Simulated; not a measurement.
{"formula": "C8H14CuO12", "space_group": "P2_1", "property": "refractive index and optical absorption", "method": {"name": "r²SCAN+rVV10 by independent particles, moved to HSE06's gap, without excitons, local fields, phonons or spin–orbit coupling", "program": "dft", "known_error": "We have no test on magnets, and in our tests on 54 other crystals with direct gaps over 1.2 eV, it missed the refractive index measured below the gap by 3% on average."}, "notes": ["The onsets share the error of HSE06's gap. In our tests on nine magnetic oxides of copper, HSE06's gap was always wider than the measured one, by 1.4 eV on average.", "Coordinates of k are in the reciprocal axes of the conventional cell.", "The remaining notes are on the crystal's structure and ground state.", "r²SCAN binds monovalent Cu in oxides too weakly against divalent Cu and the metal, by about 0.1 eV for each Cu atom in our test against measurement. So it makes Cu₂O unstable against CuO and Cu, though the real one is stable.", "Without a U, the gap in r²SCAN+rVV10 of a compound with moments on an open d shell can be several times too narrow.", "r²SCAN+rVV10 can choose the wrong magnetic order, or give one to a crystal that really has none."], "caution": "Some of these results are doubtful; see the notes after them.", "values": {"refractive_index_at_long_wavelengths": 1.56, "electronic_permittivity": 2.43, "refractive_index_at_589_nm": 1.57, "refractive_index_at_589_nm_by_polarisation": {"along c": 1.54, "along a": 1.58, "along b": 1.6}, "birefringence_at_long_wavelengths": 0.055, "birefringence_at_589_nm": 0.06, "abbe_number": 70, "onset_of_direct_absorption_at_1_per_μm_eV": 5.17, "onset_above_band_gap_eV": 0.58, "onset_of_direct_absorption_at_10_per_μm_eV": 6.0, "direct_absorption_at_589_nm_per_μm": 0, "efficiency_of_an_ideal_solar_cell_0.5_μm_thick_by_direct_absorption_percent": 0.0}, "structure": {"cell": {"a": 7.529, "b": 10.064, "c": 7.907, "beta": 93.15}, "sites": [["Cu", "2a", 0.2267, 0.0008, 0.2409], ["H", "2a", -0.0078, 0.1595, 0.6437], ["H", "2a", 0.0591, 0.5469, 0.1938], ["H", "2a", 0.059, 0.7408, -0.0113], ["H", "2a", 0.0934, 0.402, 0.8745], ["H", "2a", 0.0763, 0.8695, 0.5654], ["H", "2a", 0.1403, 0.6028, 0.6469], ["H", "2a", 0.2085, 0.4888, 0.5316], ["H", "2a", 0.3101, 0.4993, 0.0237], ["H", "2a", 0.3844, 0.3973, 0.897], ["H", "2a", 0.3864, 0.2685, 0.1713], ["H", "2a", 0.4359, 0.1432, 0.777], ["H", "2a", 0.4415, 0.4412, 0.3882], ["H", "2a", 0.4444, 0.5917, 0.661], ["H", "2a", 0.492, 0.3204, 0.5451], ["C", "2a", 0.0054, 0.1413, 0.7797], ["C", "2a", 0.0863, 0.7516, 0.1257], ["C", "2a", 0.1825, 0.2554, 0.3428], ["C", "2a", 0.1974, 0.1292, 0.8402], ["C", "2a", 0.2879, 0.7451, 0.1549], ["C", "2a", 0.3187, 0.8428, 0.6467], ["C", "2a", 0.3777, 0.2455, 0.3061], ["C", "2a", 0.4938, 0.3406, 0.4098], ["O", "2a", 0.0282, 0.8794, 0.1795], ["O", "2a", 0.0894, 0.1505, 0.3174], ["O", "2a", 0.1206, 0.3631, 0.3904], ["O", "2a", 0.2009, 0.8747, 0.5224], ["O", "2a", 0.2446, 0.1037, 0.9868], ["O", "2a", 0.2469, 0.5611, 0.6072], ["O", "2a", 0.2821, 0.4164, 0.9626], ["O", "2a", 0.2791, 0.8196, 0.7907], ["O", "2a", 0.3112, 0.1506, 0.7224], ["O", "2a", 0.364, 0.6353, 0.148], ["O", "2a", 0.3717, 0.853, 0.1854], ["O", "2a", 0.4237, 0.1092, 0.3356]], "relaxed_in": "r²SCAN+rVV10", "starting_structure": "a measured one from the Crystallography Open Database"}, "ground_state": {"method": "r²SCAN+rVV10", "program": "dft", "energy_above_hull_meV_per_atom": 110, "magnetic_order": "ferromagnetic", "kind_of_order_is_decided_in_this_method": false}, "notes_on_the_results": {"notes": ["Every transition is moved up by 2.73 eV, which makes the least direct gap 4.61 eV, as in HSE06. That is also its band gap, to within 0.02 eV.", "The transition across r²SCAN+rVV10's least direct gap, at a point near k = (0.42, 0.22, −0.17), is forbidden or nearly so: its Kane energy 2|p|²/m is under 0.01 eV. No transition at that point up to 3.0 eV higher has a mean Kane energy of 1 eV.", "Direct absorption that is under 1 per μm, but can still matter in a thick piece, begins at the least direct gap of 4.61 eV.", "Some polarisation reaches 1 per μm at 5.16 eV, and each has done so by 5.96 eV. But they don't all reach it at once until 6.38 eV.", "Up to 12 eV, the mean ε₂, smoothed by 0.1 eV, has peaks of 0.29 at 6.0 eV, 0.69 at 6.5 eV, 1.7 at 9.5 eV and 2.4 at 10.1 eV.", "The shift exceeds the gap that it corrects, so the strength of the absorption near the edge is uncertain. Where that absorption is strong, the index is uncertain too, even at long wavelengths. In a magnet one shift for all transitions is crude, and those within an ion's own shell, which colour many such crystals, are missing. Local fields would lower the index and the absorption most for light polarised perpendicular to its chains.", "The remaining notes are on the crystal's structure and ground state.", "Its volume ends 6% smaller than in the measured structure from which it began. The calculation leaves out thermal and zero-point expansion.", "The magnetic order is undecided, since the lowest states are too close to rank with confidence. The spins lie 7.1 Å or more apart and hardly couple, so they would be paramagnetic at all but the lowest temperatures."]}, "run_times": {"this_property": ["HSE06 single point with band energies (70 atoms, 12 k-points, bands at 8 k-points, spin-polarised): 2.5 min on 32 vCPUs (Intel Xeon).", "r²SCAN+rVV10 single point with independent-particle optics (70 atoms, 72 k-points, 36-point k-mesh for the optics, 293 bands, k·p interpolation between the k-points, spin-polarised): 5.5 min on 16 vCPUs (Intel Xeon).", "r²SCAN+rVV10 single point with independent-particle optics (70 atoms, 72 k-points, 1 k-point for the optics, 88 empty bands, spin-polarised): 3.6 min on 16 vCPUs (Intel Xeon).", "Together these used 3.8 vCPU-hours."]}}